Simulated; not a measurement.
{"formula": "Nd3Fe5O12", "space_group": "Ia-3d", "property": "magnetic ground state among collinear orders", "method": {"name": "r²SCAN+U (U = 2.5 eV on Fe)", "program": "our DFT code", "known_error": "On oxides and halides with a U in our tests, it told rightly whether a magnet has a net moment or is an antiferromagnet in 158 of 184, missed measured ordered moments by 0.3 μB on average, and gave an order to 10 of 11 that really have none. Its competing phases and elements may have used any of our builds. Put on one zero, their energies agreed within 0.13 meV per atom in nine of ten, but about one magnetic run in fifty ended in another state."}, "notes": ["The moments are spins alone, and a site's is that within a sphere whose radius is about 0.4 of its atom's shortest bond.", "A label such as Fe1 counts that element's sites, in the structure's order.", "Nd is calculated as trivalent, with its 4f electrons held in the core, so their moment and levels are left out. Its PAW file is pslibrary's, regenerated with an added f projector that was set by agreement with VASP.", "In our tests on oxides, the gap in r²SCAN with a U missed measured ones by 0.5 eV on average, and was about as often too wide as too narrow."], "caution": "Some of these results are doubtful; see the notes after them.", "values": {"magnetic_order_without_4f_moments": "ferrimagnetic", "kind_of_order_is_decided_in_this_method": true, "net_moment_without_4f_moments_μB_per_formula_unit": 5.0, "magnetisation_without_4f_moments_T": 0.23, "site_moments_without_4f_moments_μB": {"Fe1": -3.99, "Fe2": 3.72, "O": 0.07}, "list_of_orders": [{"order": "the ground state's order (spins opposed in all of the Fe1–Fe2 pairs at 3.54 Å, none of the Fe2–Fe2 pairs at 3.88 Å and none of the Fe1–Fe1 pairs at 5.49 Å)", "energy_meV_per_magnetic_atom": -187}, {"order": "spins opposed in 5/6 of the Fe1–Fe2 pairs at 3.54 Å, 1/4 of the Fe2–Fe2 pairs at 3.88 Å and 1/4 of the Fe1–Fe1 pairs at 5.49 Å", "energy_meV_per_magnetic_atom": -162}, {"order": "spins opposed in 3/4 of the Fe1–Fe2 pairs at 3.54 Å, half of the Fe2–Fe2 pairs at 3.88 Å and 5/8 of the Fe1–Fe1 pairs at 5.49 Å", "energy_meV_per_magnetic_atom": -151}, {"order": "parallel spins", "energy_meV_per_magnetic_atom": 0}]}, "structure": {"cell": {"a": 12.641}, "sites": [["Nd", "24c", 0.125, 0, 0.25], ["Fe", "16a", 0, 0, 0], ["Fe", "24d", 0.375, 0, 0.25], ["O", "96h", 0.0295, 0.0532, 0.6491]], "relaxed_in": "r²SCAN+U (U = 2.5 eV on Fe)", "starting_structure": "a measured one from the Crystallography Open Database"}, "ground_state": {"method": "r²SCAN+U", "program": "our DFT code", "energy_above_hull_meV_per_atom": 3}, "notes_on_the_results": {"notes": ["By their coarse meshes of k-points, the list's energies can be several meV off.", "Spins are opposed in all of the Fe1–Fe2 pairs at 3.53 Å and in none of the Fe2–Fe2 pairs at 3.87 Å.", "This is the lowest state found from 78 collinear starts. The list's distances and energies, per Fe, are from rougher runs with fewer k-points, on the structure relaxed from parallel spins. With the two compared states relaxed and with the full k-points, this state lies 193 meV per Fe below parallel spins. The list leaves out further states, from −150 up."]}}